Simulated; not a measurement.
{"property": "XPS core-level shifts at a defect", "host": "4H-SiC", "formula": "SiC", "space_group": "P6_3mc", "defect": "As on a site of Si next to S on a site of C", "symbol": "As_Si–S_C(+1)", "charge": 1, "series": ["Core-level shifts of As in 4H-SiC", "Core-level shifts of S in 4H-SiC", "Core-level shifts of the host's atoms around a guest on a site of Si next to S on a site of C in 4H-SiC"], "method": "Every value is calculated by DFT, and not measured, in the plane-wave PAW program VASP 6.6.1. The cell has 160 sites, on a lattice from r²SCAN in our DFT code, with one mean-value k-point, a cutoff of 410 eV and the PAW files As_GW, C, S_GW and Si_GW. The start is the lowest state of this charge in an earlier search of many sites, shapes and spins, in r²SCAN and HSE06. Its relaxation is in the meta-GGA r²SCAN, as a closed shell. That state's bonds, charges and core levels are used to choose at most three atoms, within 5.5 Å of the defect. On that structure, r²SCAN, the screened hybrid HSE06 and the GGA PBEsol give each one's binding energy as the difference of two total energies (ΔSCF), without and with a whole core hole. Its electron leaves the cell, the valence electrons relax, and the atoms and the other core electrons are held. The hole has no spin, and there is no spin–orbit coupling. Such an energy holds a constant of the PAW file, so only its shift is given, from a reference in the same supercell. Our own code aligns each cell with the perfect one by its far atoms' core levels, and takes out the potential of a charged defect's images, as Kumagai and Oba's point charges (Phys. Rev. B 89, 195205) in the crystal's calculated static permittivity. Bader charges are from critic2, with the smooth valence density summed in the whole density's basins, so they can differ from all-electron ones. The warm-ups start from neutral atoms' density, which in a charged cell draws a harmless warning from VASP's mixer (BRMIX).", "definitions": "A positive shift is to a higher binding energy. It's that between two peaks of one sample, with one Fermi level, in the limit of few defects. A defect that moves the Fermi level also moves all the peaks together, which isn't counted. A charged defect's own potential is counted, with no screening by free carriers or by a nearby defect of the other sign. The initial-state part is from the Kohn–Sham core level in the ground state, and the screening part is the rest, which is negative where the electrons screen the hole better than at the reference. The final state is the one that an SCF with a closed shell reached, and there are no satellites, widths or intensities. Few atoms lie beside a dilute defect, so a shift doesn't show that its peak could be seen. A small v is a vacancy.", "lab_check": "This method missed its lab check, whose mark was a mean miss of 25%. On 36 shifts of a host's atom with one or two known bonds changed, r²SCAN's mean miss was 0.63 eV, or 56% of the measured shifts' mean size (59% in HSE06 and 52% in PBEsol). Of the 34 that were measured at 0.3 eV or more, it gave 33 the right sign and 1 almost no shift, but it gave the smaller shift of Si–H in silicon the wrong sign. All are lines of O, C, Si, Ge or As, so no metal's line was checked, and none was measured at a lone defect in a bulk crystal. They are of the same bond at a surface, at an interface or in a film, where its strain, screening and charge differ. Our shift was too large in 13 of the 14 where our defect was charged (mostly O–H), and too small in 15 of the 22 where it was neutral. On 6 shifts between two forms of a guest, mostly in heavily doped or implanted samples, r²SCAN's mean miss was 2.55 eV (89%), with every sign right. Most of that miss is from two shifts in SiO₂ between forms of opposite charge, which it made about 2.5 times too large.", "known_error": "In our tests in r²SCAN, a cell about twice as large moved 35 shifts at 16 charged defects by a mean 0.02 eV (1.5% of their mean size) and at most 0.08, and 12 shifts at 6 neutral ones by a mean 0.04 eV (6%) and at most 0.15, at a deep defect in silicon. A cutoff of 600 eV with harder PAW files for the light elements moved 20 shifts by a mean 0.01 eV (0.7%). Like atoms' core levels in the perfect cells differ by up to 0.04 eV, and mostly by under 0.01, so a shift of under 0.1 eV means little. Searching 61 defects again, with three times the random moves, found a lower state at 7 of their 183 stable charges (4%).", "notes": ["This PAW file for As freezes the shallow 3d shell that holds the hole, which can put its shifts off, above all beside O or F. ", "In our tests on a few gas molecules, the frozen core of this PAW file for S made S 2p shifts about 6% larger than all-electron ΔSCF's in PySCF."], "lines": [{"line": "As 3d", "atom": "As1", "which": "the defect's own As", "neighbours_in_r²SCAN": "3 C at 1.92 Å, 3 Si at 2.51 to 2.52 Å and 1 S at 2.67 Å", "Bader_charge_in_r²SCAN_e": 0.66, "against": "the line of As_Si(+1) in the same crystal", "shift_eV": {"r²SCAN": -1.55, "HSE06": -1.59, "PBEsol": -1.41}, "agreement_between_methods": "The three methods agree on the sign. They span 0.18 eV, or 12% of their mean size.", "parts_in_r²SCAN_eV": {"initial_state": -1.38, "screening": -0.17}, "alignment_and_images_included_in_r²SCAN_eV": 0.07, "reference_sites_in_r²SCAN": [{"neighbours": "4 C at 1.92 Å", "Bader_charge_e": 1.34}]}, {"line": "S 2p", "atom": "S2", "which": "the defect's own S", "neighbours_in_r²SCAN": "3 Si at 2.14 Å and 1 As at 2.67 Å", "Bader_charge_in_r²SCAN_e": -1.5, "against": "the line of S_C(+2) in the same crystal", "shift_eV": {"r²SCAN": -1.24, "HSE06": -1.26, "PBEsol": -1.15}, "agreement_between_methods": "The three methods agree on the sign. They span 0.11 eV, or 9% of their mean size.", "parts_in_r²SCAN_eV": {"initial_state": -1.27, "screening": 0.03}, "alignment_and_images_included_in_r²SCAN_eV": -0.33, "reference_sites_in_r²SCAN": [{"neighbours": "4 Si at 2.18 to 2.19 Å", "Bader_charge_e": -1.59}]}, {"line": "C 1s", "atom": "C3", "which": "the C whose bonds the defect changes most, or one of several such, which is on or near a site of its own, 1.9 Å from the nearest part of the defect", "neighbours_in_r²SCAN": "3 Si at 1.86 to 1.92 Å and 1 As at 1.92 Å", "Bader_charge_in_r²SCAN_e": -2.27, "against": "the line of C on the same kind of site in the perfect crystal", "shift_eV": {"r²SCAN": 0.6, "HSE06": 0.62, "PBEsol": 0.59}, "shift_from_the_mean_line_of_all_its_sites_eV": {"r²SCAN": 0.63, "HSE06": 0.64, "PBEsol": 0.62}, "agreement_between_methods": "The three methods agree on the sign. They span 0.03 eV, or 5% of their mean size.", "parts_in_r²SCAN_eV": {"initial_state": 0.87, "screening": -0.27}, "alignment_and_images_included_in_r²SCAN_eV": 0.41, "reference_sites_in_r²SCAN": [{"share": 0.5, "neighbours": "4 Si at 1.88 to 1.90 Å", "Bader_charge_e": -2.73, "shift_from_the_mean_eV": -0.03}, {"is_this_atom's": true, "share": 0.5, "neighbours": "4 Si at 1.89 Å", "Bader_charge_e": -2.73, "shift_from_the_mean_eV": 0.03}]}], "structure_in_r²SCAN": {"shape": "One As lies 0.81 Å from a 4-fold site of Si, with 3 C at 1.92 Å, 3 Si at 2.51 to 2.52 Å and 1 S at 2.67 Å. One S lies on a 4-fold site of C, with 3 Si at 2.14 Å and 1 As at 2.67 Å. Those two atoms are 2.67 Å apart. The site of Si that holds As is of kind 2 of 2, which has 4 C at 1.89 to 1.90 Å in the perfect crystal. The site of C that holds S is of kind 1 of 2, which has 4 Si at 1.88 to 1.90 Å in the perfect crystal.", "largest_force_eV_per_Å": 0.01, "triplet_above_the_closed_shell_at_this_structure_and_k_point_eV": 1.81, "nearest_and_most_shifted_atoms": {"columns": "atom, x, y and z (Å from the defect's middle), Bader charge (e), and initial-state shift (eV; As 3d, C 1s, S 2p and Si 2p) from its own site in the perfect crystal, or for one of the defect's own atoms from its reference", "rows": ["As1 -0.001 0.000 -1.336 +0.66 -1.38", "S2 0.001 0.000 1.336 -1.50 -1.27", "C3 1.656 -0.954 -1.195 -2.27 +0.87", "C4 0.001 1.913 -1.196 -2.28 +0.87", "C5 -1.658 -0.957 -1.194 -2.28 +0.88", "Si6 1.738 -1.000 2.089 +2.73 +0.92", "Si7 0.003 2.005 2.087 +2.73 +0.92", "Si8 -1.739 -1.003 2.086 +2.73 +0.92", "Si9 -1.541 -0.889 -3.112 +2.73 +0.32", "Si10 1.540 -0.888 -3.114 +2.73 +0.32", "Si11 0.000 1.781 -3.114 +2.73 +0.32", "C12 -1.566 0.906 -3.713 -2.73 +0.20", "C13 -0.001 -1.808 -3.714 -2.73 +0.20", "C14 1.567 0.907 -3.715 -2.73 +0.21", "C15 1.554 -2.690 1.376 -2.73 +0.57", "C16 -1.554 2.690 1.376 -2.73 +0.57", "C17 3.113 0.004 1.378 -2.73 +0.58", "C18 -3.112 0.002 1.376 -2.73 +0.58"]}, "references": {"As_Si(+1)": "One As lies on a 4-fold site of Si, with 4 C at 1.92 Å. The site of Si that holds As is of kind 1 of 2, which has 4 C at 1.88 to 1.89 Å in the perfect crystal.", "S_C(+2)": "One S lies on a 4-fold site of C, with 4 Si at 2.18 to 2.19 Å. The site of C that holds S is of kind 1 of 2, which has 4 Si at 1.88 to 1.90 Å in the perfect crystal."}, "primitive_cell_Å": ["3.0779 0.0000 0.0000", "-1.5390 2.6655 0.0000", "0.0000 0.0000 10.0772"], "supercell_matrix": [[0, 4, 0], [2, -1, -1], [-5, -2, 0]], "nearest_image_Å": 12.3}, "run_times": ["r²SCAN relaxation in VASP, with core levels and a triplet's single point, 3 runs (160 atoms): 292 to 716 s each on 16 vCPUs (AMD EPYC).", "r²SCAN relaxation of the perfect cell in VASP, with core levels and Bader charges (160 atoms): 369 s on 16 vCPUs (AMD EPYC).", "r²SCAN single point in VASP, and its Bader charges in critic2, 4 runs (160 atoms): 161 to 278 s each on 16 vCPUs (AMD EPYC, Intel Xeon).", "r²SCAN single points without a core hole and with each, in VASP, from a semilocal warm-up, 4 runs (160 atoms): 341 to 752 s each on 16 vCPUs (AMD EPYC).", "HSE06 single point without a core hole, in VASP, from a semilocal warm-up, 4 runs (160 atoms): 331 to 880 s each on 16 vCPUs (AMD EPYC, Intel Xeon).", "HSE06 single point with a core hole, in VASP, from a semilocal warm-up, 7 runs (160 atoms): 449 to 755 s each on 16 vCPUs (AMD EPYC, Intel Xeon).", "PBEsol single points without a core hole and with each, in VASP, from a semilocal warm-up, 4 runs (160 atoms): 249 to 450 s each on 16 vCPUs (AMD EPYC, Intel Xeon).", "PBEsol single point without a core hole, in VASP, from a semilocal warm-up (160 atoms): 72 s on 16 vCPUs (AMD EPYC)."]}